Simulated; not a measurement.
{"formula": "Ir8Cu", "space_group": "I4/mmm", "property": "Mössbauer parameters", "of": {"nucleus": "193Ir"}, "method": {"name": "r²SCAN", "program": "dft", "known_error": "These runs use's own PAW data, which differ from the ground state's."}, "notes": ["Spin–orbit coupling is left out, which can move the gradients at and beside Ir. In our tests it moved some heavy elements' by next to nothing, and Bi's in Bi₂Se₃ by over half.", "Where the asymmetry is near 1, the signs and Vzz's axis say little."], "values": {"sites": {"Ir1": {"isomer_shift_mm_per_s": 0.13, "quadrupole_splitting_mm_per_s": -1.31, "Vzz_1e21_V_per_m2": -8.17, "asymmetry": 0.5, "Vzz_axis": "at right angles to c"}, "Ir2": {"isomer_shift_mm_per_s": 0.09, "quadrupole_splitting_mm_per_s": -0.79, "Vzz_1e21_V_per_m2": -4.49, "asymmetry": 0.95, "Vzz_axis": "along c"}}, "mean_isomer_shift_mm_per_s": 0.11}, "structure": {"cell": {"a": 8.116, "c": 3.832}, "sites": [["Ir", "8h", 0.3305, 0.3305, 0], ["Ir", "8i", 0.3332, 0, 0], ["Cu", "2a", 0, 0, 0]], "relaxed_in": "r²SCAN", "starting_structure": "a calculated one from the Alexandria database"}, "ground_state": {"method": "r²SCAN", "program": "dft", "energy_above_hull_meV_per_atom": 78, "magnetic_order": "none"}, "notes_on_the_results": {"notes": ["The parameters are for atoms at rest. Velocities are for the γ ray of 73 keV. The splitting has the sign of eQVzz, for the ground level's tabulated quadrupole moment Q of +751 mb (Stone, IAEA, INDC(NDS)-0833, 2021). A site's number counts its element's sites in the structure's order.", "By Löwdin's projections in the DFT code, Ir1's d orbitals hold 7.87 electrons, and dxy + dx²−y² − (dxz + dyz)/2 − dz² is 0.00, with z along the axis of Vzz; Ir2's d orbitals hold 7.89 electrons, and dxy + dx²−y² − (dxz + dyz)/2 − dz² is −0.01, with z along the axis of Vzz. These counts move charge from anions to cations, so they compare only between sites with like neighbours, and to about 0.03 electron. A positive imbalance makes Vzz more positive, but uneven p orbitals, which aren't counted, often outweigh it.", "The isomer shift is against Ir metal, from the density at the nucleus by a straight line that is fitted to the measured shifts of 7 sites. So few sites make the known error itself unsure, and five of them are complex ions, which we calculated in salts of our own choice."]}, "run_times": {"this_property": ["r²SCAN single point with electric field gradients (9 atoms, 3,000 k-points): 77 s on 4 vCPUs (Intel Xeon).", "r²SCAN single point with electric field gradients on a coarser k-mesh as a check (9 atoms, 1,536 k-points): 66 s on 4 vCPUs (Intel Xeon).", "r²SCAN single point (9 atoms, 648 k-points): 54 s on 4 vCPUs (Intel Xeon).", "Together these used 13 vCPU-minutes."]}}